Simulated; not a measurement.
{"title": "First ligand exchange, on α-cristobalite SiO₂(101) with 4.9 single silanols per nm²: Sb(NMe₂)₃ binds at O–H and loses NMe₂ as HNMe₂", "sort": "first ligand exchange", "process": "Steps of this sort occur in a precursor's half-cycle of atomic layer deposition. These molecules and this surface are one of many combinations that were calculated for comparison, and need not be a working process.", "equation": "O–H* + Sb(NMe₂)₃ → O–Sb(NMe₂)₂* + HNMe₂", "notation": "A star marks what is bound to the surface. NMe₂ is dimethylamido.", "surface": "α-cristobalite SiO₂(101) with 4.9 single silanols per nm²", "molecules": ["Sb(NMe₂)₃, tris(dimethylamido)antimony", "HNMe₂, dimethylamine"], "series": [{"series": "on several surfaces: Sb(NMe₂)₃ binds at X–H and loses NMe₂ as HNMe₂", "what_changes": "the surface", "here": "α-cristobalite SiO₂(101) with 4.9 single silanols per nm²"}, {"series": "on α-cristobalite SiO₂(101) with 4.9 single silanols per nm²: M(NMe₂)₃ binds at O–H and loses NMe₂ as HNMe₂", "what_changes": "the central atom M", "here": "Sb"}, {"series": "on α-cristobalite SiO₂(101) with 4.9 single silanols per nm²: SbL₃ binds at O–H and loses L as HL", "what_changes": "the ligand L", "here": "NMe₂"}], "method": {"slab": "The slab was cut from the bulk crystal, with two sheets of tetrahedra. Its lowest layers are held at the bulk's places, and their cut bonds are capped with H. Its top was annealed with the learned potential PET-MAD-S 1.6, and r²SCAN+rVV10 then chose among several forms. The cell has r²SCAN+rVV10's own lattice constants. For this record DFT relaxed all but the 40 held atoms of the slab's 112 (Si₃₂H₁₆O₆₄), in a periodic cell of 12.86 by 12.86 Å at 99° (1.63 nm²) that is 27.5 Å high.", "dft": "Plane-wave PAW DFT in our DFT code, with a cutoff of 540 eV (around which the plane waves fade out), the Γ point alone, Gaussian smearing of 0.01 eV and a dipole correction. Each gas is one molecule in a box, at the same cutoff. Structures were converged on r²SCAN+rVV10's own forces, to 0.03 eV/Å unless a doubt says otherwise, by our optimiser, in which a learned potential only chooses the next point. Each energy is then a single point with a search for lower electronic states, magnetic ones included. The values in HSE06-D3(BJ), rev-vdW-DF2, RPBE and ωB97M-V are such single points on r²SCAN+rVV10's structures, and not those methods' own minima or saddles. RPBE has no dispersion term, so can put a state that dispersion binds, as it does a large adsorbed molecule, far too high.", "search": "Paths were searched with the potential PET-MAD (PET-MAD-S 1.6, learned from r²SCAN without spin), with D3(BJ) added. From 16 choices of reacting atoms it relaxed 240 poses with the bonds half made, tried to climb from 38 of them to saddles, and drove the bonds from 20 other starts, and found 49 paths, repeats included. The choices were of these sorts: at an OH bonded to one Si, with that group's own hydrogen; at an OH bonded to one Si, with the proton of a neighbour, an OH bonded to one Si; at an OH bonded to one Si, with that group's own hydrogen, from a start that also touches an OH bonded to one Si. A second learned potential made 190 further searches for saddles and relaxed 200 poses of the adsorbed gas. 5 of the lowest paths were then tried in DFT. The record gives one that runs downhill from the gas if there is one, and otherwise the lowest, preferring those without side reactions. Each saddle has a negative curvature in DFT, and was followed down on both sides. A lower path, or another reaction altogether, may exist. Any barrier between the gas and the path's start wasn't searched for in DFT.", "clusters": "A value “on a cluster” is the slab's in ωB97M-V, plus the named method's less ωB97M-V's on C6H22N3OSbSi, which is cut from each structure around the reacting atoms, with H on its 3 cut bonds. A gas is its own cluster. Those runs are our DFT code's, all-electron and scalar-relativistic, with the functionals in x2c-TZVPPall with added diffuse functions, and with no counterpoise correction. CCSD(T) is on restricted Hartree–Fock orbitals, with a frozen core and frozen natural orbitals, in x2c-TZVPPall, and MP2 adds the step to x2c-QZVPPall with diffuse functions, without extrapolating. Whatever the cluster leaves out, such as most of a molecule's binding by dispersion, stays the hybrid's. As a test of the cut, the change from r²SCAN+rVV10 to ωB97M-V in the reaction energy differs by 0.00 eV between cluster and slab, or 0% of that value.", "zero_point_terms": "They are harmonic, from the vibrations of 15 atoms at and around the reacting bonds, with all the others held. Each is for r²SCAN+rVV10's own states, and needn't suit a method whose value is between others. None is given for a value whose free molecule isn't wholly among those atoms.", "warnings": "The optimiser's points go through the program's interface for dynamics, which can warn of a trajectory's energy whenever the search jumps to an unrelated structure. A real change of electronic state at a given structure shows against its single point, and is then listed as a doubt."}, "known_errors": ["This sort of step missed our check against measurements. Against 4 measured apparent activation energies, of silanes with silica's OH and of water with Al–CH₃, with zero-point terms added, r²SCAN+rVV10 was off by 0.27 eV on average (31% of their mean size), and too low in 2. On the same structures the error was 0.26 eV (30%) in HSE06-D3(BJ), 0.28 eV (33%) in rev-vdW-DF2, 0.48 eV (56%) in RPBE. Of 5 differences over 0.3 eV between those cases, r²SCAN+rVV10 had the right sign in 3, and was off by 0.45 eV (55%) on average. One reference was measured in supercritical CO₂, and one is our slope through two measured rates. No barrier of a metal precursor, or on a nitride, was checked. As a rough test of energies, one molecule's ligand exchanges in r²SCAN+rVV10 released this share of a whole cycle's measured heat, which includes the film's condensation: 72% for Al₂O₃.", "In 97 random steps of this kind, searched with one potential, a second search with twice the tries found a path more than 0.1 eV lower, or one with no barrier, in 16, where barriers averaged 0.9 eV. Three slower ones hadn't ended, and neither search can find a mechanism that wasn't among its routes.", "On our structures, mostly of non-metals, VASP's single points repeated 133 of r²SCAN+rVV10's barriers to 0.008 eV on average (1% of their mean size), and 159 reaction energies to 0.012 eV (1%). A finer k-mesh moved such values by under 0.01 eV on average (under 1%), and by 0.17 eV at most.", "Energies are electronic ones, extrapolated to no smearing, with no zero-point, thermal or entropy terms and no spin–orbit coupling. They hold for this slab and coverage, and the slab's size wasn't varied for this case."], "doubts": ["Some of these results are doubtful; see the notes after them."], "reacting_bonds": {"site_and_mechanism": "at an OH bonded to one Si, with that group's own hydrogen", "bonds_to_form": ["H102–N124", "Sb113–O98"], "bonds_to_break": ["O98–H102"], "bonds_free_to_break_or_stay": ["Sb113–N124"]}, "outcome": "One saddle was found on the path.", "values": [{"quantity": "barrier", "definition": "The energy of the saddle less that of the adsorbed complex. The path itself starts 0.13 eV above the latter, and no barrier between those two was calculated. In RPBE, another of the path's saddles or minima gives a larger value, which is the one given.", "eV": null}, {"quantity": "saddle's energy from the gas", "definition": "The energy of the saddle less that of the reactants apart. It's negative where the saddle lies below the gas's level.", "eV": {"r²SCAN+rVV10": -0.92, "CCSD(T) on a cluster": -0.85, "HSE06-D3(BJ)": -0.93, "rev-vdW-DF2": -0.88, "RPBE": -0.05, "ωB97M-V": -0.82}, "agreement": "The slab's 4 methods with dispersion agree on the sign, and span 0.11 eV, or 12% of r²SCAN+rVV10's value. RPBE, without dispersion, has the same sign as r²SCAN+rVV10."}, {"quantity": "reverse barrier", "definition": "The energy of the saddle less that of intermediate 1. In RPBE, another of the path's saddles or minima gives a larger value, which is the one given.", "eV": {"r²SCAN+rVV10": 0.25, "CCSD(T) on a cluster": 0.27, "HSE06-D3(BJ)": 0.23, "rev-vdW-DF2": 0.19, "RPBE": -0.21, "ωB97M-V": 0.34}, "agreement": "The slab's 4 methods with dispersion span 0.15 eV, or 60% of r²SCAN+rVV10's value. RPBE, without dispersion, has the opposite sign to r²SCAN+rVV10.", "zero_point_term_to_add_eV": {"r²SCAN+rVV10": -0.16}}, {"quantity": "largest rise", "definition": "Each method's own largest rise from one state to a later one, between the reactants and the products, among the states that it calculated. In r²SCAN+rVV10 it's from the adsorbed complex to the saddle.", "eV": null}, {"quantity": "adsorption energy", "definition": "The energy of the adsorbed complex less that of the reactants apart. It's negative where the gas binds, before it reacts. Only places near the reacting sites were searched.", "eV": {"r²SCAN+rVV10": -1.06, "CCSD(T) on a cluster": -1.05, "HSE06-D3(BJ)": -1.13, "rev-vdW-DF2": -0.97, "RPBE": 0.13, "ωB97M-V": -1.03}, "agreement": "The slab's 4 methods with dispersion agree on the sign, and span 0.16 eV, or 15% of r²SCAN+rVV10's value. RPBE, without dispersion, has the opposite sign to r²SCAN+rVV10."}, {"quantity": "reaction energy", "definition": "The energy of the products apart less that of the reactants apart. It's negative where the step releases energy. The surface after was relaxed from this path's end, and may not be in its lowest form.", "eV": {"r²SCAN+rVV10": -1.17, "CCSD(T) on a cluster": -1.14, "HSE06-D3(BJ)": -1.25, "rev-vdW-DF2": -1.1, "RPBE": -0.56, "ωB97M-V": -1.15}, "agreement": "The slab's 4 methods with dispersion agree on the sign, and span 0.15 eV, or 13% of r²SCAN+rVV10's value. RPBE, without dispersion, has the same sign as r²SCAN+rVV10."}, {"quantity": "reaction energy before anything leaves", "definition": "The energy of the path's end less that of the reactants apart.", "eV": {"r²SCAN+rVV10": -1.17, "CCSD(T) on a cluster": -1.12, "HSE06-D3(BJ)": -1.16, "rev-vdW-DF2": -1.07, "RPBE": 0.16, "ωB97M-V": -1.16}, "agreement": "The slab's 4 methods with dispersion agree on the sign, and span 0.10 eV, or 9% of r²SCAN+rVV10's value. RPBE, without dispersion, has the opposite sign to r²SCAN+rVV10."}, {"quantity": "desorption energy of what leaves", "definition": "The energy of the products apart less that of the path's end. It includes the surface's relaxation afterwards, and no barrier to it was searched for.", "eV": {"r²SCAN+rVV10": 0.0, "CCSD(T) on a cluster": -0.02, "HSE06-D3(BJ)": -0.1, "rev-vdW-DF2": -0.03, "RPBE": -0.72, "ωB97M-V": 0.01}, "agreement": "The slab's 4 methods with dispersion lie on both sides of zero, and span 0.11 eV.", "zero_point_term_to_add_eV": {"r²SCAN+rVV10": -0.09}}], "notes": ["Where two minima follow each other on the path, the saddle between them wasn't located. They can differ in conformation or in bonding.", "A separate search over sites and conformers found no product of this equation alone that lies more than 0.05 eV below this path's.", "No rate is given, since the barrier or the vibrations that were calculated don't support one."], "states": {"about": "All of these are r²SCAN+rVV10's, unless a key names another method. An atom's number is its place in the cell, and a bonded neighbour is any atom within about 1.3 times the sum of the covalent radii, which at a saddle can be a mere contact. Energies count from the surface before the step, with any arriving gas far away. An imaginary wavenumber is from DFT's curvature along a direction that the optimiser's model gave, so its size is a lower limit. Stiff vibrations are the harmonic ones above 1300 cm⁻¹, of the atoms around the reacting bonds alone. A slab's gap and edges are those of the whole thin slab at its k-points, surface states and underside included, so they aren't the material's own. Where a molecule has no bound empty level, its LUMO is a state of its box. The dipole is the whole cell's, and is positive where its positive end is on top.", "in_order": [{"state": "the surface before the step", "is": "a minimum", "lengths_Å": {"O98–H102": 0.97}, "stiff_vibrations_per_cm": [3731], "bonded_neighbours_Å": {"O98": "H102 0.97, Si74 1.63", "H102": "O98 0.97"}, "bader_charges_e": {"O98": -1.46, "H102": 0.62}, "gap_eV": {"r²SCAN+rVV10": 6.72, "HSE06-D3(BJ)": 7.77}, "band_edges_from_the_vacuum_eV": {"r²SCAN+rVV10": {"highest_filled": -8.31, "lowest_empty": -1.59}, "HSE06-D3(BJ)": {"highest_filled": -9.17, "lowest_empty": -1.4}}, "dipole_e_Å": -0.08}, {"state": "the arriving gas", "is": "a molecule of SbC₆H₁₈N₃", "lengths_Å": {"Sb113–N124": 2.03}, "bonded_neighbours_Å": {"Sb113": "N115 2.03, N124 2.03, N133 2.05", "N124": "C123 1.45, C125 1.45, Sb113 2.03"}, "bader_charges_e": {"Sb113": 1.58, "N124": -1.25}, "homo_lumo_gap_eV": {"r²SCAN+rVV10": 3.8, "HSE06-D3(BJ)": 4.56}}, {"state": "the adsorbed complex", "is": "a minimum off the path, the lowest that was found with the gas whole, which may lie at another site", "energy_eV": -1.06, "lengths_Å": {"Sb113–N124": 2.01, "N115–H109": 1.51, "N115–O105": 2.57}, "bonded_neighbours_Å": {"O105": "H109 1.07, Si81 1.60", "H109": "O105 1.07", "Sb113": "N124 2.01, N133 2.05, N115 2.13", "N115": "C114 1.46, C116 1.47, Sb113 2.13", "N124": "C123 1.44, C125 1.45, Sb113 2.01"}, "bader_charges_e": {"O105": -1.52, "H109": 0.61, "Sb113": 1.63, "N115": -1.2, "N124": -1.28, "sum over the atoms from the gas": 0.15}, "gap_eV": {"r²SCAN+rVV10": 3.82, "HSE06-D3(BJ)": 4.57}, "dipole_e_Å": 0.29}, {"state": "the path's start", "is": "a minimum", "energy_eV": -0.93, "lengths_Å": {"H102–N124": 1.47, "Sb113–O98": 3.66, "O98–H102": 1.08, "Sb113–N124": 2.12}, "bonded_neighbours_Å": {"O98": "H102 1.08, Si74 1.61", "H102": "O98 1.08", "Sb113": "N115 2.01, N133 2.04, N124 2.12", "N124": "C123 1.46, C125 1.47, Sb113 2.12"}, "bader_charges_e": {"O98": -1.53, "H102": 0.61, "Sb113": 1.6, "N124": -1.22, "sum over the atoms from the gas": 0.15}, "gap_eV": {"r²SCAN+rVV10": 3.97, "HSE06-D3(BJ)": 4.78}, "dipole_e_Å": 0.57}, {"state": "the saddle", "is": "a saddle", "energy_eV": -0.92, "lengths_Å": {"H102–N124": 1.29, "Sb113–O98": 3.6, "O98–H102": 1.19, "Sb113–N124": 2.15}, "angles_deg": {"O98–H102–N124": 177, "Sb113–N124–H102": 103, "H102–O98–Sb113": 36, "N124–Sb113–O98": 42}, "imaginary_wavenumber_per_cm": 233, "bonded_neighbours_Å": {"O98": "H102 1.19, Si74 1.60", "H102": "O98 1.19, N124 1.29", "Sb113": "N115 2.00, N133 2.03, N124 2.15", "N124": "H102 1.29, C123 1.47, C125 1.47, Sb113 2.15"}, "bader_charges_e": {"O98": -1.54, "H102": 0.58, "Sb113": 1.61, "N124": -1.21}, "gap_eV": {"r²SCAN+rVV10": 3.93, "HSE06-D3(BJ)": 4.74}, "dipole_e_Å": 0.77}, {"state": "intermediate 1", "is": "a minimum", "energy_eV": -1.17, "lengths_Å": {"H102–N124": 1.02, "Sb113–O98": 2.34, "O98–H102": 2.33, "Sb113–N124": 2.33}, "bonded_neighbours_Å": {"O98": "Si74 1.58, Sb113 2.34", "H102": "N124 1.02", "Sb113": "N133 2.02, N115 2.07, N124 2.33, O98 2.34", "N124": "H102 1.02, C123 1.47, C125 1.47, Sb113 2.33"}, "bader_charges_e": {"O98": -1.57, "H102": 0.41, "Sb113": 1.71, "N124": -1.11}, "gap_eV": {"r²SCAN+rVV10": 3.35, "HSE06-D3(BJ)": 4.23}, "dipole_e_Å": 0.45}, {"state": "the path's end", "is": "a minimum", "energy_eV": -1.17, "lengths_Å": {"H102–N124": 1.02, "Sb113–O98": 2.33, "O98–H102": 2.33, "Sb113–N124": 2.33}, "bonded_neighbours_Å": {"O98": "Si74 1.58, Sb113 2.33", "H102": "N124 1.02", "Sb113": "N133 2.02, N115 2.07, N124 2.33, O98 2.33", "N124": "H102 1.02, C123 1.47, C125 1.47, Sb113 2.33"}, "bader_charges_e": {"O98": -1.57, "H102": 0.41, "Sb113": 1.71, "N124": -1.11}, "gap_eV": {"r²SCAN+rVV10": 3.35, "HSE06-D3(BJ)": 4.23}, "dipole_e_Å": 0.44}, {"state": "the surface after the step", "is": "a minimum", "lengths_Å": {"Sb113–O98": 1.97}, "bonded_neighbours_Å": {"O98": "Si74 1.61, Sb113 1.97", "Sb113": "O98 1.97, N115 2.00, N133 2.08"}, "bader_charges_e": {"O98": -1.51, "Sb113": 1.74}, "gap_eV": {"r²SCAN+rVV10": 3.7, "HSE06-D3(BJ)": 4.57}, "band_edges_from_the_vacuum_eV": {"r²SCAN+rVV10": {"highest_filled": -5.28, "lowest_empty": -1.58}, "HSE06-D3(BJ)": {"highest_filled": -5.89, "lowest_empty": -1.32}}, "dipole_e_Å": 0.48}, {"state": "the leaving gas", "is": "a molecule of C₂H₇N", "lengths_Å": {"H102–N124": 1.01}, "bonded_neighbours_Å": {"H102": "N124 1.01", "N124": "H102 1.01, C123 1.45, C125 1.45"}, "bader_charges_e": {"H102": 0.34, "N124": -1.03}, "homo_lumo_gap_eV": {"r²SCAN+rVV10": 5.15, "HSE06-D3(BJ)": 5.61}}]}, "structures": {"about": "Positions in Å of the reacting groups and the atoms that hold them, with the vacuum along +z. The slab is periodic in its plane, so two bonded atoms may be printed a cell apart. The minima and saddles are r²SCAN+rVV10's.", "the path's start": "Si74 1.16 10.67 12.35; O98 1.25 11.49 13.73; H102 0.98 11.00 14.65; Sb113 -0.07 11.97 17.11; C114 0.43 10.26 19.61; N115 -0.50 11.08 18.86; C116 -1.87 10.99 19.32; H117 0.16 9.20 19.57; H118 1.44 10.38 19.22; H119 0.44 10.55 20.67; H120 -2.52 11.62 18.71; H121 -1.95 11.32 20.36; H122 -2.25 9.96 19.27; C123 1.61 9.47 16.37; N124 0.54 10.35 15.90; C125 -0.63 9.57 15.46; H126 2.00 8.89 15.52; H127 1.24 8.75 17.11; H128 2.41 10.05 16.81; H129 -1.04 8.96 16.28; H130 -1.41 10.24 15.10; H131 -0.35 8.90 14.64; C132 2.77 12.75 16.59; N133 1.86 12.35 17.65; C134 2.02 13.20 18.82; H135 2.63 12.14 15.69; H136 3.81 12.60 16.92; H137 2.67 13.80 16.30; H138 1.30 12.93 19.59; H139 1.90 14.28 18.60; H140 3.02 13.06 19.23", "the saddle": "Si74 1.16 10.70 12.36; O98 1.23 11.53 13.72; H102 0.94 11.01 14.75; Sb113 -0.01 12.15 17.05; C114 0.48 10.48 19.58; N115 -0.44 11.27 18.80; C116 -1.81 11.22 19.26; H117 0.19 9.42 19.59; H118 1.49 10.57 19.18; H119 0.50 10.82 20.62; H120 -2.46 11.83 18.63; H121 -1.89 11.60 20.29; H122 -2.21 10.19 19.26; C123 1.62 9.57 16.34; N124 0.56 10.46 15.86; C125 -0.64 9.69 15.49; H126 1.97 8.94 15.51; H127 1.25 8.92 17.14; H128 2.45 10.16 16.72; H129 -1.05 9.15 16.35; H130 -1.41 10.36 15.10; H131 -0.40 8.97 14.71; C132 2.86 12.83 16.48; N133 1.93 12.48 17.56; C134 2.13 13.35 18.72; H135 2.67 12.22 15.60; H136 3.88 12.62 16.81; H137 2.80 13.88 16.19; H138 1.40 13.12 19.50; H139 2.05 14.42 18.48; H140 3.13 13.18 19.13", "the path's end": "Si74 1.15 10.70 12.43; O98 1.21 11.44 13.83; H102 1.18 9.32 14.79; Sb113 -0.39 11.45 15.52; C114 -1.04 10.81 18.58; N115 -1.47 11.00 17.22; C116 -2.90 10.79 17.05; H117 -1.26 9.80 18.95; H118 0.04 10.99 18.66; H119 -1.54 11.52 19.26; H120 -3.19 10.94 16.01; H121 -3.48 11.49 17.67; H122 -3.21 9.77 17.33; C123 1.33 9.01 16.81; N124 0.55 9.32 15.60; C125 -0.54 8.36 15.38; H126 1.83 8.04 16.69; H127 0.65 8.96 17.66; H128 2.06 9.79 16.99; H129 -1.28 8.50 16.18; H130 -1.01 8.55 14.42; H131 -0.17 7.33 15.41; C132 2.46 12.36 16.29; N133 1.06 12.27 16.66; C134 0.66 13.38 17.51; H135 2.73 11.57 15.59; H136 3.08 12.26 17.20; H137 2.72 13.32 15.83; H138 -0.41 13.34 17.73; H139 0.88 14.35 17.05; H140 1.20 13.34 18.47"}, "notes_on_the_results": {"doubts": ["One of the potential's lowest adsorbed complexes reacted as DFT relaxed it, by this step or another, so there may be a way with no barrier, or a deeper well before the saddle."]}, "run_times": ["search for the step's paths with the learned potential PET-MAD and D3(BJ) (140 atoms): 8,904 s on 16 vCPUs (AMD EPYC).", "first guesses at the step's saddles with the learned potential PET-MAD and D3(BJ) (140 atoms): 758 s on 16 vCPUs (AMD EPYC).", "searches for saddles and their ends with a learned potential, and not DFT, 3 runs (140 atoms): 25 to 298 s each on one shared H100.", "turning groups about their bonds, with no energies: 3 s on 4 vCPUs (AMD EPYC).", "relaxations with a learned potential, and not DFT, 2 runs (130 to 140 atoms): 54 to 64 s each on one shared H100.", "checks of the proposed structures with the learned potential PET-MAD and D3(BJ), 2 runs (140 atoms): 97 to 518 s each on 8 vCPUs (AMD EPYC).", "r²SCAN+rVV10 relaxation in our DFT code, with the learned potential PET-MAD choosing the steps, 11 runs (112 to 140 atoms): 40 to 310 s each on 16 vCPUs (AMD EPYC, Intel Xeon).", "r²SCAN+rVV10 single point in our DFT code, with a search for lower electronic states, 15 runs (112 to 140 atoms): 43 to 209 s each on 16 vCPUs (AMD EPYC, AMD EPYC 9755, Intel Xeon, Intel Xeon 6975P-C).", "r²SCAN+rVV10 relaxation of a molecule in our DFT code, with the learned potential PET-MAD choosing the steps (28 atoms): 65 s on 16 vCPUs (Intel Xeon).", "r²SCAN+rVV10 single point of a molecule in our DFT code, with a search for lower electronic states (28 atoms): 39 s on 16 vCPUs (Intel Xeon).", "r²SCAN+rVV10 search for saddles and their ends in our DFT code, with the learned potential PET-MAD choosing the steps (140 atoms): 21,495 s on 16 vCPUs (Intel Xeon).", "search for the lowest product with the learned potential PET-MAD and D3(BJ) (140 atoms): 741 s on 16 vCPUs (AMD EPYC).", "r²SCAN+rVV10 relaxation of a molecule in our DFT code, with the learned potential PET-MAD choosing the steps, 2 runs (10 atoms): 21 to 25 s each on 8 vCPUs (AMD EPYC).", "r²SCAN+rVV10 single point of a molecule in our DFT code, with a search for lower electronic states, 2 runs (10 atoms): 19 to 120 s each on 8 vCPUs (AMD EPYC, Intel Xeon).", "rev-vdW-DF2 single point of a molecule in our DFT code, with a search for lower electronic states (28 atoms): 52 s on 16 vCPUs (Intel Xeon).", "RPBE single point of a molecule in our DFT code, with a search for lower electronic states (28 atoms): 14 s on 16 vCPUs (AMD EPYC).", "HSE06-D3(BJ) single point of a molecule in our DFT code, with a search for lower electronic states (28 atoms): 50 s on 16 vCPUs (Intel Xeon).", "ωB97M-V single point of a molecule in our DFT code, with a search for lower electronic states (28 atoms): 244 s on 16 vCPUs (Intel Xeon).", "rev-vdW-DF2 single point of a molecule in our DFT code, with a search for lower electronic states (10 atoms): 14 s on 8 vCPUs (AMD EPYC).", "RPBE single point of a molecule in our DFT code, with a search for lower electronic states (10 atoms): 8 s on 8 vCPUs (AMD EPYC).", "HSE06-D3(BJ) single point of a molecule in our DFT code, with a search for lower electronic states (10 atoms): 16 s on 8 vCPUs (AMD EPYC).", "ωB97M-V single point of a molecule in our DFT code, with a search for lower electronic states (10 atoms): 42 s on 8 vCPUs (AMD EPYC).", "rev-vdW-DF2 single point in our DFT code, with a search for lower electronic states (112 atoms): 34 s on 16 vCPUs (AMD EPYC).", "RPBE single point in our DFT code, with a search for lower electronic states (112 atoms): 29 s on 16 vCPUs (AMD EPYC).", "HSE06-D3(BJ) single point in our DFT code, with a search for lower electronic states (112 atoms): 18 s on one H200.", "ωB97M-V single point in our DFT code, with a search for lower electronic states (112 atoms): 29 s on one H200.", "rev-vdW-DF2 single points on 6 structures in our DFT code, with a search for lower electronic states (140 atoms): 257 s on 16 vCPUs (AMD EPYC).", "RPBE single points on 6 structures in our DFT code, with a search for lower electronic states (140 atoms): 360 s on 16 vCPUs (AMD EPYC).", "HSE06-D3(BJ) single points on 6 structures in our DFT code, with a search for lower electronic states (140 atoms): 108 s on one H100.", "ωB97M-V single points on 6 structures in our DFT code, with a search for lower electronic states (140 atoms): 193 s on one H100.", "r²SCAN+rVV10 force constants by finite differences in our DFT code, 8 runs (28 to 140 atoms): 118 to 2,432 s each on 16 vCPUs (AMD EPYC, Intel Xeon).", "r²SCAN+rVV10 force constants by finite differences in our DFT code (10 atoms): 144 s on 8 vCPUs (AMD EPYC).", "single points of a molecule or a capped cluster in HSE06-D3(BJ), ωB97M-V, r²SCAN+rVV10, in a triple-zeta basis, in our DFT code, 9 runs (6 to 34 atoms): 4 to 52 s each on 8 vCPUs (AMD EPYC).", "CCSD(T) of a molecule or a capped cluster in a triple-zeta basis, with MP2 in a quadruple-zeta one, in our DFT code, 2 runs (6 to 10 atoms): 5 to 14 s each on 8 vCPUs (AMD EPYC).", "CCSD(T) of a molecule or a capped cluster in a triple-zeta basis, with MP2 in a quadruple-zeta one, in our DFT code, 7 runs (24 to 34 atoms): 79 to 405 s each on 32 vCPUs (AMD EPYC, Intel Xeon)."]}